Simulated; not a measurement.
{"formula": "MgSiO3", "space_group": "Pbcn", "property": "band gap", "method": {"name": "HSE06, without phonons or spin–orbit coupling, but for the values that name the coupling", "program": "dft"}, "notes": ["The remaining notes are on the crystal's structure and ground state.", "A real form can lie above another if it is made at high pressure or temperature. DFT can also misrank two forms, as r²SCAN puts rutile above anatase, and hcp Co above bcc."], "caution": "The crystal's structure or ground state is in some doubt; see the notes after the results.", "values": {"band_gap_eV": 6.63, "gap_type": "direct", "valence_top_at": "Γ", "conduction_bottom_at": "Γ", "least_direct_gap_eV": 6.63, "band_gap_with_spin_orbit_eV": 6.63}, "measured": ["Measured on MgSiO3 (enstatite, Pbca): band gap 8.8 eV (300 K, normal-incidence specular reflectance)."], "structure": {"cell": {"a": 9.264, "b": 8.727, "c": 5.318}, "sites": [["Mg", "4c", 0, 0.0962, 0.25], ["Mg", "4c", 0, 0.7372, 0.25], ["Si", "8d", 0.2078, 0.4088, 0.0662], ["O", "8d", 0.1181, 0.0939, 0.5783], ["O", "8d", 0.123, 0.2502, 0.0696], ["O", "8d", 0.1505, 0.5247, 0.2899]], "relaxed_in": "r²SCAN", "starting_structure": "a calculated one from the Materials Project"}, "ground_state": {"method": "r²SCAN", "program": "dft", "energy_above_hull_meV_per_atom": 6, "band_gap_eV": 5.54, "magnetic_order": "none"}, "notes_on_the_results": {"notes": ["Spin–orbit coupling doesn't change the gap in r²SCAN on this structure, and so is taken not to change HSE06's.", "The remaining notes are on the crystal's structure and ground state.", "The crystal's relaxation moved far from the starting structure.", "The crystal lies 6 meV per atom above another structure of this formula, a measured one (COD 1548551) in space group P2_1/c."], "on_the_method": {"known_error": "In our tests on 19 crystals other than halides to which it gave over 6 eV, HSE06 missed the measured gap, mostly an edge of absorption, by 0.65 eV on average, and was usually too narrow."}}, "run_times": {"this_property": ["HSE06 single point with band energies (40 atoms, 18 k-points, bands at 6 k-points): 32 s on 16 vCPUs (AMD EPYC).", "r²SCAN+SOC single point with band energies (40 atoms, 24 k-points, with a search for the band edges over many further k-points): 25 s on 16 vCPUs (AMD EPYC).", "Together these used 15 vCPU-minutes.", "Of these, the runs added for a study of the band edges with spin–orbit coupling (methods run: r²SCAN+SOC) used 6.7 vCPU-minutes.", "A calculation may also rest on runs that weren't added for it."]}}